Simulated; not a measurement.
{"material": "amorphous Bi₂₅Ga₁₅Al₁₁Te₄₉ oxide", "family": "optical oxide films and glasses", "design": {"base": "Te", "second": "Bi", "second_percent": 25, "third": "Ga", "third_percent": 15, "fourth": "Al", "fourth_percent": 11}, "nominal_atomic_percent": {"Al": 4.01, "Bi": 9.11, "Ga": 5.46, "O": 63.57, "Te": 17.85}, "method": "One cell of this glass, which learned potentials quenched from the melt and DFT then relaxed. One cell's values scatter about the glass's. Springs kept the hot anions from pairing. So fast a quench leaves more disorder than a real glass has, and the composition may really crystallise or unmix. VASP then calculated the cells in r²SCAN+rVV10 at one k-point, without spin. A cell counts as relaxed if no force is over 0.15 eV/Å. A learned potential proposes how the ions follow a strain or a field, and directions in which it slides are pinned. That can leave one cell's modulus a fifth too high. The moduli are Voigt's averages, an upper bound. Neighbours are counted within 1.32 times the cation's usual distance to its three nearest anions, and their means are over the cations. The mean bond length averages each kind of bond's median. The formation energy is from the elements' crystals and molecules, whose runs had their own cutoff and k-meshes, with no correction. The electrons' responses are plain r²SCAN's. ε∞ and the Born charges are from our DFT code, by perturbation theory on a 3×3×3 mesh, and the ions' part of κ from its r²SCAN+rVV10 forces at one k-point. For the charges and the ions' part, our DFT code first relaxed each cell's atoms and volume again, in r²SCAN+rVV10. ε∞, the other values and any relaxed structure shown are of the cells as VASP had relaxed them. The spectrum is VASP's, of independent electrons on a 2×2×2 mesh, with the empty bands raised by HSE06's shift. Tauc's line is fitted where α is 30,000 to 200,000 per cm, and no gap is given where it ends well below the cells' lowest transitions. The index is at 633 nm, from our DFT code's ε∞, with that spectrum's dispersion.", "check_against_measurements": {"summary": "Against measurements on dense films and bulk glasses of oxides and oxynitrides, this method's mean error, and its root-mean-square error in a change, were: density 1% low and 5% (45 cases); Young's modulus 18% low and 21% (29 cases); index 1% high and 3% (34 cases); dielectric constant κ 3% low and 37% (76 cases); Tauc gap 13% low and 23% (31 cases, and 1 with no value). Over amorphous materials of all sorts, they were 1% high and 2% for 50 bond lengths, and 1% high and 13% for 53 coordination numbers. No formation energy or thermal conductivity was compared. Those cases had ε∞, the Born charges and the forces from VASP, so the index and κ with our DFT code's haven't been compared with measurements.", "properties": {"density": {"bar": "met", "least_change_taken_as_resolved": "12%"}, "Young's modulus": {"bar": "missed, with an error in a change of 21% (23% among films), against a bar of 11% and 64% for predicting no change", "least_change_taken_as_resolved": "26%"}, "refractive index": {"bar": "missed, with an error in a change of 4.1% among films, against a bar of 3.5% and 19% for predicting no change", "least_change_taken_as_resolved": "7%"}, "dielectric constant κ": {"bar": "missed, with an error in a change of 37% (45% among films), against a bar of 15% and 90% for predicting no change", "least_change_taken_as_resolved": "57%"}, "Tauc gap": {"bar": "missed, with an error in a change of 23%, against a bar of 9% and 39% for predicting no change", "least_change_taken_as_resolved": "26%"}, "mean bond length": {"bar": "missed, with an error in a change of 2.7% among films, against a bar of 2% and 22% for predicting no change", "least_change_taken_as_resolved": "4%"}, "mean coordination number": {"bar": "missed, with an error in a change of 13% (15% among films), against a bar of 10% and 69% for predicting no change", "least_change_taken_as_resolved": "17%"}}}, "atoms_in_the_cell": {"Al": 4, "Bi": 8, "Ga": 6, "O": 63, "Te": 18}, "density_g_per_cm3": 5.775, "youngs_modulus_gpa": null, "mean_coordination": 4.278, "mean_bond_length_angstrom": 2.002, "formation_energy_ev_per_atom": -1.495, "static_dielectric_constant": 14.617, "refractive_index": 2.071, "tauc_gap_ev": 3.813, "bulk_modulus_gpa": null, "shear_modulus_gpa": null, "electronic_dielectric_constant": 4.071, "hse06_gap_between_levels_at_gamma_ev": 3.804, "failures": [], "structure_from_the_learned_potential": {"cubic_cell_side_angstrom": 11.594, "positions_angstrom": {"Al": [[4.123, 8.939, 0.769], [5.774, 8.914, 4.059], [1.98, 1.772, 2.593], [6.04, 0.246, 5.541]], "Bi": [[5.423, 3.244, 3.718], [4.51, 1.497, 0.489], [7.268, 1.604, 8.525], [1.937, 6.534, 9.701], [8.982, 2.98, 0.273], [10.608, 8.186, 4.249], [8.887, 1.75, 5.099], [9.774, 4.105, 8.417]], "Ga": [[8.343, 9.809, 6.247], [11.282, 10.897, 6.204], [7.305, 5.912, 3.116], [8.223, 8.382, 1.546], [0.976, 9.243, 1.223], [5.348, 4.379, 0.591]], "O": [[1.345, 10.268, 5.719], [2.055, 1.957, 10.367], [6.047, 2.764, 1.322], [0.831, 7.467, 0.924], [0.02, 10.605, 0.524], [7.565, 9.178, 11.513], [4.516, 0.764, 9.001], [10.896, 1.047, 5.935], [4.103, 8.692, 10.461], [2.587, 9.789, 0.579], [5.331, 10.751, 6.92], [4.79, 1.398, 6.082], [11.266, 10.478, 7.974], [1.442, 0.581, 3.779], [9.729, 1.035, 0.825], [5.222, 10.356, 0.557], [7.301, 4.224, 3.786], [1.233, 8.73, 9.81], [1.743, 4.311, 9.516], [1.192, 7.186, 4.887], [8.69, 11.587, 3.377], [4.353, 8.803, 2.683], [7.746, 0.086, 6.109], [9.951, 10.046, 5.268], [4.301, 8.66, 5.343], [4.182, 7.117, 0.878], [7.681, 6.635, 1.487], [9.757, 10.862, 10.183], [7.953, 5.87, 8.646], [9.082, 5.234, 11.032], [3.684, 1.456, 2.388], [5.865, 7.078, 3.729], [3.778, 3.57, 0.086], [5.682, 10.764, 4.15], [1.113, 6.617, 7.718], [9.905, 8.575, 2.297], [3.836, 5.124, 8.187], [6.616, 1.436, 4.194], [2.715, 2.373, 7.634], [3.321, 9.246, 7.955], [11.538, 6.098, 10.311], [10.86, 2.884, 10.731], [4.85, 4.464, 5.618], [10.827, 3.813, 1.897], [9.731, 7.984, 11.321], [7.125, 9.375, 2.766], [9.337, 7.951, 6.527], [8.574, 2.658, 7.165], [5.821, 3.18, 8.099], [1.771, 3.452, 3.153], [1.055, 1.637, 1.134], [5.217, 5.168, 2.25], [8.36, 2.79, 9.826], [6.26, 4.961, 10.731], [0.924, 9.476, 3.105], [7.028, 0.417, 10.971], [1.299, 4.559, 5.662], [8.452, 9.942, 8.124], [6.833, 8.885, 5.655], [8.698, 6.674, 4.237], [9.699, 5.187, 6.41], [11.027, 3.157, 4.612], [11.523, 3.069, 7.604]], "Te": [[0.166, 4.442, 3.378], [2.222, 10.476, 4.079], [6.962, 11.415, 2.755], [4.159, 6.79, 2.746], [6.362, 10.313, 10.622], [2.72, 9.843, 9.841], [8.329, 6.411, 6.146], [9.77, 10.817, 0.547], [2.117, 6.227, 6.16], [5.502, 4.862, 7.32], [10.769, 6.574, 0.392], [0.957, 3.113, 11.543], [3.273, 3.215, 9.371], [3.624, 0.625, 7.376], [7.616, 6.29, 10.473], [5.053, 8.867, 7.047], [0.733, 2.575, 6.049], [10.085, 9.403, 8.961]]}}, "structure_relaxed_by_dft": {"cubic_cell_side_angstrom": 11.653, "positions_angstrom": {"Al": [[4.151, 8.975, 0.795], [5.783, 8.966, 4.114], [1.987, 1.78, 2.561], [6.063, 0.251, 5.589]], "Bi": [[5.452, 3.254, 3.725], [4.538, 1.523, 0.472], [7.296, 1.622, 8.57], [1.94, 6.53, 9.774], [9.081, 2.989, 0.268], [10.646, 8.248, 4.265], [8.917, 1.757, 5.126], [9.812, 4.114, 8.456]], "Ga": [[8.386, 9.857, 6.29], [11.332, 10.98, 6.231], [7.319, 5.922, 3.123], [8.194, 8.439, 1.62], [0.993, 9.299, 1.237], [5.39, 4.405, 0.607]], "O": [[1.35, 10.383, 5.719], [2.086, 1.969, 10.388], [6.089, 2.78, 1.35], [0.826, 7.516, 0.941], [0.055, 10.656, 0.485], [7.65, 9.298, 0.0], [4.568, 0.776, 9.033], [10.948, 1.08, 5.937], [4.12, 8.721, 10.54], [2.619, 9.833, 0.619], [5.357, 10.805, 6.965], [4.802, 1.392, 6.122], [11.299, 10.605, 8.017], [1.419, 0.584, 3.73], [9.817, 1.024, 0.774], [5.262, 10.384, 0.57], [7.346, 4.227, 3.81], [1.278, 8.75, 9.86], [1.756, 4.3, 9.553], [1.058, 7.232, 5.011], [8.689, 11.643, 3.421], [4.378, 8.827, 2.727], [7.771, 0.094, 6.159], [9.989, 10.126, 5.304], [4.327, 8.714, 5.404], [4.234, 7.154, 0.921], [7.685, 6.684, 1.495], [9.809, 10.902, 10.237], [8.01, 5.838, 8.703], [9.123, 5.259, 11.105], [3.694, 1.453, 2.385], [5.899, 7.126, 3.76], [3.818, 3.586, 0.103], [5.695, 10.825, 4.201], [1.08, 6.601, 7.799], [9.918, 8.6, 2.266], [3.803, 5.076, 8.163], [6.632, 1.433, 4.233], [2.743, 2.36, 7.674], [3.375, 9.313, 8.025], [11.645, 6.037, 10.466], [10.948, 2.901, 10.757], [4.92, 4.486, 5.638], [10.832, 3.823, 1.92], [9.864, 8.041, 11.267], [7.133, 9.44, 2.843], [9.367, 7.98, 6.479], [8.606, 2.676, 7.187], [5.861, 3.212, 8.074], [1.739, 3.449, 3.139], [1.076, 1.656, 1.093], [5.279, 5.209, 2.28], [8.419, 2.808, 9.867], [6.304, 5.0, 10.799], [0.908, 9.541, 3.13], [7.018, 0.428, 11.012], [1.318, 4.592, 5.691], [8.524, 9.964, 8.171], [6.853, 8.943, 5.706], [8.749, 6.665, 4.237], [9.775, 5.227, 6.441], [11.072, 3.205, 4.622], [11.582, 3.094, 7.604]], "Te": [[0.154, 4.454, 3.354], [2.198, 10.564, 4.072], [6.961, 11.476, 2.811], [4.21, 6.824, 2.783], [6.418, 10.355, 10.72], [2.757, 9.864, 9.9], [8.397, 6.412, 6.133], [9.871, 10.865, 0.54], [2.059, 6.272, 6.219], [5.507, 4.902, 7.347], [10.814, 6.66, 0.408], [0.996, 3.113, 11.545], [3.288, 3.229, 9.361], [3.658, 0.615, 7.425], [7.673, 6.294, 10.509], [5.096, 8.926, 7.093], [0.709, 2.611, 6.043], [10.167, 9.482, 9.001]]}}, "notes_on_the_results": {"why_null": "Values of youngs_modulus_gpa, bulk_modulus_gpa and shear_modulus_gpa that aren't known to be sound are left out."}, "run_times": ["r²SCAN response to a field in our DFT code, 8 runs (99 to 104 atoms): 32 to 47 s each on one H100.", "r²SCAN+rVV10 relaxation in our DFT code, 4 runs (99 to 104 atoms): 89 to 195 s each on 8 vCPUs (AMD EPYC, Intel Xeon).", "r²SCAN+rVV10 force constants in our DFT code, along moves proposed by the learned potential PET-MAD-S 1.6, 4 runs (99 to 104 atoms): 236 to 1,170 s each on 8 vCPUs (AMD EPYC, Intel Xeon)."]}